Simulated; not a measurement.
{"formula": "Y4MnS7", "space_group": "Cm", "property": "shifts of the vibrations at Γ with pressure", "method": {"name": "harmonic modes at Γ, from force constants by displacements in r²SCAN, in cells with 2% less and more volume, with the shape and atoms relaxed, in the same magnetic order", "program": "The DFT code, with our own scripts for the modes and their slopes", "known_error": "We haven't tested a magnet's slopes against measurement, but in 14 insulators without moments, half of 62 measured slopes, all under 10 cm⁻¹ per GPa, were met within 0.4."}, "notes": ["A Grüneisen parameter is −d ln ν/d ln V, and a slope is that times the frequency over the bulk modulus, both at zero pressure and 0 K.", "Under 50 cm⁻¹ neither a Grüneisen parameter nor a slope counts as a value, since a small error in the forces can change them much.", "In our tests, two codes' Grüneisen parameters differed by up to 0.15 for lines above 170 cm⁻¹, and mostly by up to 0.4 for those from 90 to 150, and none under 90 was compared. For a line near 90 cm⁻¹ that pressure softens fast, they were −5.9 and −4.4.", "Polar modes are taken at their transverse frequencies.", "The magnetic order lowers the symmetry, and so splits some lines. Their means are given.", "The cell's angles change too, so the axes' changes needn't add up to the volume's.", "Wavevectors q are in the reciprocal axes of the conventional cell.", "The remaining notes are on the crystal's structure and ground state.", "r²SCAN can choose the wrong magnetic order, or give one to a crystal that really has none."], "caution": "Some of these results are doubtful; see the notes after them.", "values": {"highest_mode_slope_cm-1_per_GPa": 5.3, "highest_mode_gruneisen_parameter": 1.24, "least_gruneisen_parameter_of_modes_from_50_cm-1": 1.07, "modes": [{"frequency_cm-1": 30, "symmetry": "A′", "allowed_in": "Raman and infrared", "gruneisen_parameter": null, "slope_cm-1_per_GPa": null, "kinetic_energy_and_motion": "S 54%, Y 43%"}, {"frequency_cm-1": 60, "symmetry": "A″", "allowed_in": "Raman and infrared", "gruneisen_parameter": 2.4, "slope_cm-1_per_GPa": 1.9, "kinetic_energy_and_motion": "Y 56%, S 23%, Mn 21%"}, {"frequency_cm-1": 82, "symmetry": "A″", "allowed_in": "Raman and infrared", "gruneisen_parameter": 1.6, "slope_cm-1_per_GPa": 1.7, "kinetic_energy_and_motion": "Y 75%, S 22%"}, {"frequency_cm-1": 92, "symmetry": "A′", "allowed_in": "Raman and infrared", "gruneisen_parameter": 2.0, "slope_cm-1_per_GPa": 2.4, "kinetic_energy_and_motion": "Y 71%, S 19%"}, {"frequency_cm-1": 93, "symmetry": "A″", "allowed_in": "Raman and infrared", "gruneisen_parameter": 3.4, "slope_cm-1_per_GPa": 4.0, "kinetic_energy_and_motion": "Mn 61%, Y 33%; stretches Mn–S"}, {"frequency_cm-1": 99, "symmetry": "A″", "allowed_in": "Raman and infrared", "gruneisen_parameter": 1.6, "slope_cm-1_per_GPa": 2.1, "kinetic_energy_and_motion": "Y 85%"}, {"frequency_cm-1": 105, "symmetry": "A′", "allowed_in": "Raman and infrared", "gruneisen_parameter": 1.1, "slope_cm-1_per_GPa": 1.5, "kinetic_energy_and_motion": "S 38%, Y 33%, Mn 29%"}, {"frequency_cm-1": 120, "symmetry": "A′", "allowed_in": "Raman and infrared", "gruneisen_parameter": 2.1, "slope_cm-1_per_GPa": 3.2, "kinetic_energy_and_motion": "Y 63%, S 33%"}, {"frequency_cm-1": 132, "symmetry": "A′", "allowed_in": "Raman and infrared", "gruneisen_parameter": 1.2, "slope_cm-1_per_GPa": 2.1, "kinetic_energy_and_motion": "Mn 48%, Y 39%"}, {"frequency_cm-1": 134, "symmetry": "A′", "allowed_in": "Raman and infrared", "gruneisen_parameter": 1.1, "slope_cm-1_per_GPa": 1.9, "kinetic_energy_and_motion": "Y 66%, S 32%"}, {"frequency_cm-1": 151, "symmetry": "A′", "allowed_in": "Raman and infrared", "gruneisen_parameter": 1.1, "slope_cm-1_per_GPa": 2.1, "kinetic_energy_and_motion": "Y 47%, S 30%, Mn 23%"}, {"frequency_cm-1": 157, "symmetry": "A′", "allowed_in": "Raman and infrared", "gruneisen_parameter": 2.3, "slope_cm-1_per_GPa": 4.7, "kinetic_energy_and_motion": "Y 54%, S 45%; stretches Y–S"}, {"frequency_cm-1": 161, "symmetry": "A″", "allowed_in": "Raman and infrared", "gruneisen_parameter": 2.7, "slope_cm-1_per_GPa": 5.7, "kinetic_energy_and_motion": "S 86%"}, {"frequency_cm-1": 168, "symmetry": "A′", "allowed_in": "Raman and infrared", "gruneisen_parameter": 1.8, "slope_cm-1_per_GPa": 3.9, "kinetic_energy_and_motion": "Mn 45%, S 34%, Y 21%; stretches Mn–S"}, {"frequency_cm-1": 187, "symmetry": "A′", "allowed_in": "Raman and infrared", "gruneisen_parameter": 1.51, "slope_cm-1_per_GPa": 3.7, "kinetic_energy_and_motion": "S 68%, Y 30%"}, {"frequency_cm-1": 197, "symmetry": "A′", "allowed_in": "Raman and infrared", "gruneisen_parameter": 1.32, "slope_cm-1_per_GPa": 3.4, "kinetic_energy_and_motion": "S 70%, Y 29%"}, {"frequency_cm-1": 202, "symmetry": "A′", "allowed_in": "Raman and infrared", "gruneisen_parameter": 1.6, "slope_cm-1_per_GPa": 4.2, "kinetic_energy_and_motion": "S 56%, Y 41%"}, {"frequency_cm-1": 205, "symmetry": "A″", "allowed_in": "Raman and infrared", "gruneisen_parameter": 1.95, "slope_cm-1_per_GPa": 5.2, "kinetic_energy_and_motion": "S 84%, Y 16%; stretches Y–S"}, {"frequency_cm-1": 208, "symmetry": "A″", "allowed_in": "Raman and infrared", "gruneisen_parameter": 1.75, "slope_cm-1_per_GPa": 4.7, "kinetic_energy_and_motion": "S 75%, Y 25%; stretches Y–S"}, {"frequency_cm-1": 214, "symmetry": "A″", "allowed_in": "Raman and infrared", "gruneisen_parameter": 1.14, "slope_cm-1_per_GPa": 3.2, "kinetic_energy_and_motion": "S 81%, Y 19%; stretches Y–S"}, {"frequency_cm-1": 221, "symmetry": "A′", "allowed_in": "Raman and infrared", "gruneisen_parameter": 1.07, "slope_cm-1_per_GPa": 3.1, "kinetic_energy_and_motion": "S 52%, Y 44%"}, {"frequency_cm-1": 226, "symmetry": "A″", "allowed_in": "Raman and infrared", "gruneisen_parameter": 1.82, "slope_cm-1_per_GPa": 5.4, "kinetic_energy_and_motion": "S 84%, Y 16%; stretches Y–S"}, {"frequency_cm-1": 242, "symmetry": "A′", "allowed_in": "Raman and infrared", "gruneisen_parameter": 1.78, "slope_cm-1_per_GPa": 5.6, "kinetic_energy_and_motion": "S 70%, Y 29%; stretches Y–S"}, {"frequency_cm-1": 250, "symmetry": "A″", "allowed_in": "Raman and infrared", "gruneisen_parameter": 1.7, "slope_cm-1_per_GPa": 5.5, "kinetic_energy_and_motion": "S 96%; stretches Y–S"}, {"frequency_cm-1": 251, "symmetry": "A″", "allowed_in": "Raman and infrared", "gruneisen_parameter": 1.81, "slope_cm-1_per_GPa": 5.9, "kinetic_energy_and_motion": "S 95%; stretches Y–S"}, {"frequency_cm-1": 256, "symmetry": "A′", "allowed_in": "Raman and infrared", "gruneisen_parameter": 1.5, "slope_cm-1_per_GPa": 5.0, "kinetic_energy_and_motion": "S 83%, Y 17%; stretches Y–S"}, {"frequency_cm-1": 271, "symmetry": "A′", "allowed_in": "Raman and infrared", "gruneisen_parameter": 1.32, "slope_cm-1_per_GPa": 4.7, "kinetic_energy_and_motion": "S 96%; stretches Y–S"}, {"frequency_cm-1": 274, "symmetry": "A′", "allowed_in": "Raman and infrared", "gruneisen_parameter": 1.71, "slope_cm-1_per_GPa": 6.1, "kinetic_energy_and_motion": "S 88%; stretches Y–S"}, {"frequency_cm-1": 291, "symmetry": "A′", "allowed_in": "Raman and infrared", "gruneisen_parameter": 1.42, "slope_cm-1_per_GPa": 5.4, "kinetic_energy_and_motion": "S 90%; stretches Y–S"}, {"frequency_cm-1": 307, "symmetry": "A′", "allowed_in": "Raman and infrared", "gruneisen_parameter": 1.26, "slope_cm-1_per_GPa": 5.0, "kinetic_energy_and_motion": "S 90%; stretches Y–S"}, {"frequency_cm-1": 316, "symmetry": "A′", "allowed_in": "Raman and infrared", "gruneisen_parameter": 1.09, "slope_cm-1_per_GPa": 4.5, "kinetic_energy_and_motion": "S 90%; stretches Y–S"}, {"frequency_cm-1": 322, "symmetry": "A′", "allowed_in": "Raman and infrared", "gruneisen_parameter": 1.23, "slope_cm-1_per_GPa": 5.1, "kinetic_energy_and_motion": "S 87%; stretches Y–S"}, {"frequency_cm-1": 332, "symmetry": "A′", "allowed_in": "Raman and infrared", "gruneisen_parameter": 1.24, "slope_cm-1_per_GPa": 5.3, "kinetic_energy_and_motion": "S 93%; stretches Y–S"}], "bulk_modulus_GPa": 77, "percent_change_of_axes_for_1_percent_of_volume": {"a": 0.36, "b": 0.27, "c": 0.35}}, "structure": {"cell": {"a": 12.553, "b": 3.806, "c": 11.473, "beta": 105.22}, "sites": [["Y", "2a", 0, 0, 0], ["Y", "2a", 0.1179, 0, 0.4387], ["Y", "2a", 0.3073, 0, 0.2023], ["Y", "2a", 0.6929, 0, 0.7967], ["Mn", "2a", 0.8893, 0, 0.5846], ["S", "2a", 0.0368, 0, 0.7822], ["S", "2a", 0.2724, 0, 0.6525], ["S", "2a", 0.3393, 0, 0.9534], ["S", "2a", 0.5041, 0, 0.5167], ["S", "2a", 0.6602, 0, 0.0578], ["S", "2a", 0.7483, 0, 0.3667], ["S", "2a", 0.9642, 0, 0.2216]], "relaxed_in": "r²SCAN", "starting_structure": "a calculated one from the Materials Project"}, "ground_state": {"method": "r²SCAN", "program": "dft", "energy_above_hull_meV_per_atom": 34, "magnetic_order": "antiferromagnetic"}, "notes_on_the_results": {"notes": ["Those differ slightly, which adds to the error of any difference between the runs, and can by itself fail a check.", "Its harmonic spectrum, by frozen waves, has a mode of 11i cm⁻¹ at the zone-boundary point q = (1, 0, 0), so the crystal may distort at 0 K, and all of this is for the undistorted structure.", "The remaining notes are on the crystal's structure and ground state.", "Without a U, the gap in r²SCAN of a compound with moments on an open d shell can be several times too narrow."]}, "run_times": {"this_property": ["r²SCAN relaxation in a fixed cell, 11 runs (24 atoms, 90 k-points, spin-polarised): from 2.2 min (4 steps) to 3.6 min (6 steps) on 16 vCPUs (AMD EPYC), summing to 29 min.", "r²SCAN finite-difference Γ-point phonons with their ground state (24 atoms, 60 k-points, spin-polarised): 74 min on 16 vCPUs (Intel Xeon).", "r²SCAN finite-difference Γ-point phonons with their ground state, 3 runs (24 atoms, 192 k-points, spin-polarised): 5.3 to 6.0 h each on 16 vCPUs (Intel Xeon), summing to 17 h.", "Together these used 302 vCPU-hours."]}}